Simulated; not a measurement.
{"formula": "Y4SbTeSe2", "space_group": "P2/m", "property": "optical response and colour of a metal", "method": {"name": "r²SCAN+rVV10", "program": "dft", "known_error": "In our tests on 21 metals, its reflectance near 633 nm missed the measured one by 4 percentage points in the median, but by 19 to 28 in copper, TiN and AuAl₂, and in an earlier test by 38 in VN."}, "notes": ["The spectrum is that of independent particles, without local fields or spin–orbit coupling. The free electrons' damping isn't calculated, but taken as 0.1 eV. The transitions between bands are smeared by 0.1 eV, and their lifetimes, which would smooth peaks and dips, are left out.", "A reflectance is a flat surface's at normal incidence, and the colour is that of its mirror reflection in daylight. They and ε are means over polarisations. The film is free-standing and has that mean ε, and the sunlight is AM1.5G. The sphere is far smaller than the wavelength, and a value for a range is a mean over photon energy. The dip is the lowest clear local minimum from 390 to 750 nm, and its place is only rough.", "The lowest plasmon is taken as the first energy at which ε₁ rises through zero with an ε₂ under 2, or under 5 if that zero is sharp. The strongest peak of energy loss can lie far higher. Over 8 eV ε₁ often grazes zero, so the plasmon can be many eV wide, and another zero could have counted. Its energy hasn't been tested against measurement."], "values": {"unscreened_plasma_energy_of_free_electrons_eV": 3.71, "least_unscreened_plasma_energy_over_polarisations_eV": 3.29, "polarisation_of_plasmon_and_onset": "in the direction in which the crystal conducts best", "lowest_plasmon_eV": 15.82, "interband_onset_eV": null, "reflectance_percent": {"450 nm": 25, "550 nm": 24, "633 nm": 28, "650 nm": 30}, "permittivity_at_633_nm": {"ε1": 0.55, "ε2": 4.8}, "dip_in_reflectance": {"wavelength_nm": 500, "reflectance_percent": 23}, "interband_ε2": {"0.5 eV": 46, "0.75 eV": 14, "1 eV": 24, "1.25 eV": 11, "1.5 eV": 6.3, "2 eV": 4.6, "3 eV": 5.8, "5 eV": 7.8}, "colour_CIELAB": {"L*": 56, "a*": 4, "b*": -1, "C*": 5}, "sunlight_absorbed_by_an_opaque_piece_percent": 52, "daylight_through_a_10_nm_film_percent": 61, "width_of_hyperbolic_range_eV": 0.14, "absorption_of_a_small_sphere_in_water_um2_per_um3": {"400 to 700 nm": 20, "700 to 1350 nm": 16}, "mean_interband_ε2_from_800_to_2500_nm": 17}, "structure": {"cell": {"a": 7.277, "b": 4.198, "c": 7.315, "beta": 109.37}, "sites": [["Y", "2m", 0.2344, 0, 0.7243], ["Y", "2n", 0.2494, 0.5, 0.269], ["Sb", "1a", 0, 0, 0], ["Te", "1e", 0.5, 0.5, 0], ["Se", "1f", 0, 0.5, 0.5], ["Se", "1g", 0.5, 0, 0.5]], "relaxed_in": "r²SCAN+rVV10", "starting_structure": "a calculated one from the Alexandria database"}, "ground_state": {"method": "r²SCAN+rVV10", "program": "dft", "energy_above_hull_meV_per_atom": 23, "magnetic_order": "none"}, "notes_on_the_results": {"notes": ["The free electrons' plasma energy is 3.71 eV (3.9 along b, 3.9 at 9° from a and 3.3 nearly perpendicular to the ab plane). The plasmon is given for light polarised in the direction in which the crystal conducts best. That polarisation's ε₁ first rises through zero at 1.85 eV, but with an ε₂ of 4.0 that is too damped to count as a plasmon. With such a loss a zero counts only if its width is under a fifth of its energy, and this one's width is 0.78 eV. The lowest zero that is sharp, or has little loss, is the plasmon at 15.82 eV.", "Up to 8 eV, the mean ε₂ of the transitions between bands has a local peak of 8.1 at 5.2 eV. For light polarised in the direction in which the crystal conducts best, the ε₂ of the transitions between bands is already over 1 at 0.3 eV, the lowest energy that is looked at, so no onset is given. A clear window, in which it stays under 1 just above the plasmon, is looked for only where the plasmon lies under 5 eV.", "At 633 nm, depending on the polarisation, the reflectance runs from 25 to 34%, a contrast of 9 points.", "Between 0.5 and 5 eV, a small sphere of it in water absorbs with its most prominent peak at 1.66 eV, where its cross-section for each volume is 36 μm² per μm³ and ε is −2.6 + 3.8i for the polarisation that absorbs most. The sphere's plasmon needs ε₁ near −3.5 and a small ε₂.", "From 0.74 eV to 0.88 eV the crystal is hyperbolic: ε₁ is negative for one polarisation and positive for another, and in both larger in size than ε₂. The loss matters least at 0.80 eV, where ε is −37 + 17i along b and 19 + 12i nearly perpendicular to the ab plane. Its lower end is set by the positive ε₁, and just beyond it ε is 8.1 + 8.8i perpendicular to the ab plane. Its upper end is set by the positive ε₁, and just beyond it ε is 27 + 30i perpendicular to the ab plane."]}, "run_times": {"this_property": ["r²SCAN+rVV10 single point with independent-particle optics (8 atoms, 294 k-points, 147-point k-mesh for the optics, 133 bands, k·p interpolation between the k-points): 35 s on 16 vCPUs (AMD EPYC)."]}}